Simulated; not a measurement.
{"formula": "Tb2DyYN4", "space_group": "P2/m", "property": "effective masses", "method": {"name": "r²SCAN without spin–orbit coupling or phonons, as the bare bands' conductivity masses, averaged over each edge's carriers at 300 K", "program": "Our DFT code and BoltzTraP2 26.3.1"}, "notes": ["A carrier's mass is the harmonic mean over directions.", "The distance to the next band is the least at one k-point, among the states within 0.1 eV of the edge.", "Real 4f levels, which are left out, can lie within the gap, and then take the place of a band edge.", "Coordinates of k are in the reciprocal axes of the conventional cell.", "The remaining notes are on the crystal's structure and ground state.", "Tb and Dy are calculated as trivalent, with their 4f electrons held in the core, so those moments and levels are left out. Their PAW files are pslibrary's, regenerated with an added f projector that was set by agreement with VASP."], "caution": "Some of these results are doubtful; see the notes after them.", "structure": {"cell": {"a": 6.013, "b": 3.471, "c": 6.012, "beta": 109.47}, "sites": [["Tb", "1a", 0, 0, 0], ["Tb", "1f", 0, 0.5, 0.5], ["Dy", "1e", 0.5, 0.5, 0], ["Y", "1g", 0.5, 0, 0.5], ["N", "2m", 0.2515, 0, 0.7507], ["N", "2n", 0.2513, 0.5, 0.2502]], "relaxed_in": "r²SCAN", "starting_structure": "a calculated one from the Alexandria database"}, "values": {"electron_mass_mₑ": 0.19, "electron_masses_by_direction_mₑ": {"along b": 0.18, "along [10−1]": 0.19, "along [101]": 0.2}, "electron_density_of_states_mass_mₑ": 0.56, "effective_density_of_conduction_states_at_300_K_per_cm3": 1e+19, "conduction_bottom_at": "zone-boundary point k = (0.5, 0.5, −0.5)", "distance_to_the_next_conduction_band_eV": 0.0, "hole_mass_mₑ": 0.49, "hole_masses_by_direction_mₑ": {"along b": 0.48, "across that direction": 0.5}, "hole_density_of_states_mass_mₑ": 1.2, "effective_density_of_valence_states_at_300_K_per_cm3": 3.2e+19, "valence_top_at": "Γ", "distance_to_the_next_valence_band_eV": 0.0}, "ground_state": {"method": "r²SCAN", "program": "our DFT code", "energy_above_hull_meV_per_atom": 1, "magnetic_order_without_4f_moments": "none"}, "notes_on_the_results": {"notes": ["The conduction band comes within 0.02 eV of its bottom at Γ too.", "Two bands meet at the conduction bottom, to within 5 meV.", "Three bands meet at the valence top, to within 5 meV.", "The gap of these bands, 0.39 eV, is well under HSE06's, 0.88, so a light band's mass is probably too light.", "The remaining notes are on the crystal's structure and ground state.", "In r²SCAN, a gap as narrow as this crystal's is often half the real one, or less."], "on_the_method": {"known_error": "These bands' gap is far from HSE06's, which our tests don't cover, and a light band's mass can then be off by a factor of two or more."}}, "run_times": {"this_property": ["Our DFT code, r²SCAN single point with band energies, 2 runs (8 atoms, 225 k-points): 18 s (bands at 1 k-point) and 20 s (bands at 126 k-points) on 4 vCPUs (Intel Xeon).", "Our DFT code, r²SCAN single point with band energies, 4 runs (8 atoms, 225 k-points): from 5 s (bands at 320 k-points) to 10 s (bands at 259 k-points) on 16 vCPUs, summing to 29 s.", "BoltzTraP2, band interpolation and Boltzmann transport (8 atoms, 7 bands, 632 irreducible k-points): 10 s on 4 vCPUs (AMD EPYC).", "Together these used 11 vCPU-minutes."]}}